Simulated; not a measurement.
{"formula": "Pb2BiFeO6", "space_group": "C2/m", "property": "effective masses", "method": {"name": "r²SCAN+U without spin–orbit coupling or phonons, as the bare bands' conductivity masses, averaged over each edge's carriers at 300 K", "program": "The DFT code and BoltzTraP2 26.3.1", "known_error": "We have no test on magnets, whose masses depend strongly on the functional and the U."}, "notes": ["A carrier's mass is the harmonic mean over directions.", "The distance to the next band is the least at one k-point, among the states within 0.1 eV of the edge.", "The moments are held in their order, which a real crystal may have lost at 300 K. Another order, even of nearly the same energy, can halve or double a heavy mass.", "These masses can depend strongly on the U, and with the same U two codes differed by a quarter in one of our tests. Real carriers in such a crystal may hop as small polarons, which are left out.", "The remaining notes are on the crystal's structure and ground state.", "In our tests on oxides, the gap in r²SCAN with a U missed measured ones by 0.5 eV on average, and was about as often too wide as too narrow.", "r²SCAN+U can choose the wrong magnetic order, or give one to a crystal that really has none."], "caution": "Some of these results are doubtful; see the notes after them.", "values": {"electron_mass_mₑ": 0.69, "electron_masses_by_direction_mₑ": {"at 8° from the normal to the bc plane": 0.58, "at 8° from c": 0.7, "along b": 0.83}, "electron_density_of_states_mass_mₑ": 0.68, "effective_density_of_conduction_states_at_300_K_per_cm3": 1.4e+19, "distance_to_the_next_conduction_band_of_its_spin_eV": 1.27, "hole_mass_mₑ": 2.1, "hole_masses_by_direction_mₑ": {"along b": 1.8, "at 2° from the normal to the ab plane": 2.0, "at 2° from a": 3.0}, "hole_density_of_states_mass_mₑ": 3.7, "effective_density_of_valence_states_at_300_K_per_cm3": 1.8e+20, "distance_to_the_next_valence_band_of_its_spin_eV": 0.01}, "structure": {"cell": {"a": 9.884, "b": 5.762, "c": 5.838, "beta": 125.58}, "sites": [["Pb", "4i", 0.248, 0, 0.7291], ["Bi", "2a", 0, 0, 0], ["Fe", "2d", 0, 0.5, 0.5], ["O", "4i", 0.2571, 0, 0.1906], ["O", "8j", 0.0436, 0.2543, 0.2998]], "relaxed_in": "r²SCAN+U (U = 2.5 eV on Fe)", "starting_structure": "a calculated one from the Alexandria database"}, "ground_state": {"method": "r²SCAN+U", "program": "dft", "energy_above_hull_meV_per_atom": 90, "magnetic_order": "antiferromagnetic"}, "notes_on_the_results": {"notes": ["The gap of these bands, 1.12 eV, is well under HSE06's, 1.90, but HSE06 can overstate the gaps of such compounds, so either may be the nearer.", "The magnetic cell is twice as large as the crystal's primitive cell. That folds the bands, so the next band can be the same one, brought from another wavevector.", "The remaining notes are on the crystal's structure and ground state.", "The crystal's relaxation began in space group P2_1/c with 20 atoms in the primitive cell, and ended within 0.03 Å of the higher symmetry of space group C2/m."]}, "run_times": {"this_property": ["r²SCAN+U single point with band energies, 6 runs (20 atoms, 150 k-points, spin-polarised): from 40 s (bands at 1 k-point) to 2.2 min (bands at 262 k-points) on 16 vCPUs (Intel Xeon), summing to 7.7 min.", "BoltzTraP2, band interpolation and Boltzmann transport (20 atoms, 10 bands, 602 irreducible k-points): 8 s on 4 vCPUs (AMD EPYC).", "Together these used 2.1 vCPU-hours."]}}